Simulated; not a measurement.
{"formula": "ScRh3", "space_group": "Pm-3m", "property": "relaxed structure and formation energy", "method": {"name": "r²SCAN", "program": "dft", "known_error": "On alloys and other crystals with few anions or none in our tests, it missed measured formation enthalpies by 0.05 eV per atom and volumes by 1.5% on average."}, "notes": ["A learned potential took the relaxation's first steps, and DFT finished it. No distortion of lower symmetry was looked for, except any that an order of spins or orbitals brings, so the crystal may be unstable against one.", "The hull is built from a list of measured and predicted phases of these elements, in the same method. Most of those were relaxed by a learned potential and then loosely by DFT, which in a few left the potential's cell as it was.", "In our tests the cohesive energies of 22 transition metals missed by 0.4 eV per atom on average, and a compound carries its elements' errors in proportion.", "The states at the Fermi level are averaged over about 0.1 eV.", "The formation energy is relative to hcp Sc (ferromagnetic in r²SCAN, unlike the real metal; the moments lower it by about 40 meV per atom) and fcc Rh."], "structure": {"cell": {"a": 3.896}, "sites": [["Sc", "1a", 0, 0, 0], ["Rh", "3c", 0, 0.5, 0.5]], "relaxed_in": "r²SCAN", "before_relaxation": {"source": "a measured one from the Crystallography Open Database", "space_group": "Pm-3m", "cell": {"a": 3.9}, "sites": [["Sc", "1a", 0, 0, 0], ["Rh", "3c", 0, 0.5, 0.5]]}}, "values": {"formation_energy_eV_per_atom": -0.646, "energy_above_hull_meV_per_atom": 0, "cohesive_energy_eV_per_atom": 5.73, "band_gap_eV": 0.0, "states_at_fermi_level_per_eV_per_atom": 0.87, "unenhanced_sommerfeld_coefficient_mJ_per_K2_per_mol_of_atoms": 2.04, "density_g_per_cm3": 9.93, "volume_Å3_per_atom": 14.79, "magnetic_order": "none", "dimensions_of_bonding": 3, "is_polar": false, "nearest_neighbours_Å": {"Sc–Rh": 2.75}, "neighbours": {"Sc": "12 Rh at 2.75 Å [cuboctahedron]", "Rh": "4 Sc at 2.75 Å and 8 Rh at 2.75 Å [cuboctahedron]"}, "shortest_distances_of_other_pairs_Å": {"Sc–Sc": 3.9}, "lowest_mixture_of_other_formulas": [{"formula": "ScRh7", "space_group": "Fm-3m", "share_of_atoms": 0.667, "formation_energy_eV_per_atom": -0.364, "structure_is_from": "Alexandria"}, {"formula": "ScRh", "space_group": "Pm-3m", "share_of_atoms": 0.333, "formation_energy_eV_per_atom": -1.075, "structure_is_from": "the Materials Project"}], "energy_above_that_mixture_meV_per_atom": -45}, "measured": ["Measured at an unlisted temperature: a = 3.900 Å (Dwight et al., Acta Crystallographica 14, 75, 1961; COD 2310176). The relaxed volume is 0.3% smaller.", "The measured enthalpy of formation is −0.536 ± 0.015 eV per atom, by direct synthesis calorimetry, taken here to be of the form with space group Pm-3m (Selhaoui and Kleppa, Journal of Alloys and Compounds, 1993).", "A measured enthalpy of formation is usually for about 298 K, and from the elements in their standard states. It includes zero-point motion and the heat that the compound and its elements take up from 0 K, which a calculated formation energy leaves out.", "Measured: formation enthalpy -207 kJ/mol (give or take 0.015, by direct synthesis calorimetry).", "Measured: formation enthalpy -207 kJ/mol, or -0.536 eV per atom (give or take 0.015, by direct synthesis calorimetry).", "Measured: formation enthalpy -206.8 kJ/mol (powder, direct synthesis calorimetry).", "Measured: volume 14.81 Å³/atom (diffraction).", "Measured: volume 14.93 Å³/atom (diffraction).", "Measured: volume 14.83 Å³/atom (diffraction)."], "notes_on_the_results": {"notes": ["Learned potentials relaxed some other structures of this formula and put them higher, and DFT didn't calculate them. The nearest is in space group P6_3/mmc, and is estimated to lie about 135 meV per atom higher.", "The relaxed crystal is itself among the listed phases, one from the Materials Project, and the Materials Project or the COD lists a sample in its space group.", "No lower state came from starting with parallel or opposed spins."]}, "run_times": {"relaxation_and_ground_state": ["r²SCAN single point, 16 runs: from 1 s (4 atoms, 864 k-points, light settings) to 39 s (8 atoms, 432 k-points, spin-polarised, light settings) on 4 vCPUs, summing to 3.6 min.", "r²SCAN relaxation, 2 runs (4 atoms, 4 steps): 12 s (686 k-points) and 14 s (3,456 k-points) on 4 vCPUs.", "r²SCAN single point with band energies (4 atoms, 686 k-points, bands at 140 k-points): 4 s on 4 vCPUs (AMD EPYC).", "Together these used 17 vCPU-minutes."]}}